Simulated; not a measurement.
{"formula": "Ca2SiO4", "space_group": "Pnma", "property": "surface energy and band edges", "of": {"face": "(1 1 0)", "termination": "O, with O at 1.17 Å beneath it as cut"}, "method": {"name": "r²SCAN on a slab", "program": "dft"}, "notes": ["The cut isn't flat, but goes round some atoms.", "The slab is bare and stoichiometric. A learned potential (PET-OMat) chose its cut and starting positions, from which r²SCAN relaxed it, with its middle held.", "The remaining notes are on the crystal's structure and ground state.", "A crystal with this formula and space group has been made, but this one began from another, predicted structure, and needn't have the same arrangement of atoms.", "The gap in r²SCAN is typically 20 to 30% too narrow, by our tests."], "caution": "Some of these results are doubtful; see the notes after them.", "structure": {"cell": {"a": 9.698, "b": 7.015, "c": 5.345}, "sites": [["Ca", "4a", 0, 0, 0], ["Ca", "4c", 0.151, 0.25, 0.4904], ["Si", "4c", 0.3211, 0.25, 0.9917], ["O", "4c", 0.1527, 0.25, 0.9492], ["O", "4c", 0.3653, 0.25, 0.2892], ["O", "8d", 0.1181, 0.5609, 0.356]], "relaxed_in": "r²SCAN", "starting_structure": "a calculated one from the Materials Project", "slab": {"atoms": 84, "thickness_A": 17.1, "surface_cell": {"a": 5.35, "b": 11.97, "gamma": 90.0}}}, "values": {"surface_energy_J_per_m2": null, "ionisation_energy_eV": null, "electron_affinity_eV": null}, "ground_state": {"method": "r²SCAN", "program": "dft", "energy_above_hull_meV_per_atom": 40, "magnetic_order": "none"}, "notes_on_the_results": {"notes": ["More than 3.5 Å below the face, neighbouring atoms move 0.5 Å against each other as the slab relaxes, so it may no longer be a piece of this crystal. So its figures are unreliable, and none is given as a value.", "The cut breaks 15.6 Ca–O (2.26 to 2.46 Å) bonds per nm², besides 6.3 Ca–O (3.04 Å) contacts, for the two new faces together.", "The remaining notes are on the crystal's structure and ground state.", "The crystal lies 40 meV per atom above another structure of this formula, a measured one (COD 9014595) in space group Pnma too but with its atoms arranged differently."], "on_the_method": {"known_error": "None applies, since it gives no value."}}, "run_times": {"this_property": ["The learned potential PET-OMat, first guess at the structure, which DFT may not use (28 atoms): 12 s on 4 vCPUs (AMD EPYC).", "The learned potential PET-OMat, screening and relaxations of candidate slabs, 3 runs (at most 128 atoms): from 5.5 min (1 face) to 26 min (14 faces) on 16 vCPUs, summing to 40 min.", "r²SCAN relaxation in a fixed cell, 6 runs (cell with vacuum): from 24 s (56 atoms, 6 k-points, 6 steps) to 2.1 min (168 atoms, 4 k-points, 5 steps) on 16 vCPUs, summing to 6.5 min.", "r²SCAN single point, 9 runs: from 16 s (56 atoms, 24 k-points) to 3.2 min (168 atoms, 6 k-points, cell with vacuum) on 16 vCPUs, summing to 9.9 min.", "r²SCAN single point, 2 runs: 17 s (28 atoms, 40 k-points) and 21 s (56 atoms, 18 k-points) on 4 vCPUs (AMD EPYC).", "r²SCAN single point with band energies, 3 runs (cell with vacuum): from 2.9 min (84 atoms, 8 k-points, bands at 18 k-points) to 4.3 min (168 atoms, 6 k-points, bands at 12 k-points) on 16 vCPUs, summing to 10 min.", "r²SCAN single point with band energies, 2 runs (28 atoms, bands at 1 k-point): 9 s (18 k-points) and 9 s (24 k-points) on 4 vCPUs (AMD EPYC).", "HSE06 single point, 2 runs: 12 s (28 atoms, 18 k-points) and 2.8 min (112 atoms, 4 k-points, cell with vacuum) on 16 vCPUs (AMD EPYC).", "Together these used 19 vCPU-hours.", "These runs were for 3 cuts of its faces together."]}}